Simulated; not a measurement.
{"formula": "C15H13N3O3", "space_group": "P-1", "property": "spin–orbit splittings at the band edges", "method": {"name": "r²SCAN with spin–orbit coupling", "program": "dft", "known_error": "In our tests on 11 semiconductors with no atom heavier than tellurium, r²SCAN's split-off energies were typically 5% under the measured ones (in Carrier and Wei, arXiv:cond-mat/0403409), while its gaps are usually too narrow, and its spin splittings have had only one test against measurement (Sakano et al., arXiv:1205.3005)."}, "notes": ["The bands, and so the gap, were made self-consistent with spin–orbit coupling, with no atom moved.", "The crystal has an inversion, which with time reversal keeps every level twofold, so no band's spins are split.", "Coordinates of k are in the reciprocal axes of the conventional cell."], "caution": "The crystal's structure or ground state is in some doubt; see the notes after the results.", "values": {"r²SCAN_gap_without_the_coupling_eV": 1.71, "r²SCAN_gap_with_the_coupling_eV": 1.71, "valence_top_at": "near k = (0, 0, 0.42)", "conduction_bottom_at": "near k = (0.42, −0.17, 0.25)", "valence_spin_splitting_meV": 0, "valence_spin_splitting_coefficient_α_eV_Å": 0, "conduction_spin_splitting_meV": 0, "conduction_spin_splitting_coefficient_α_eV_Å": 0}, "structure": {"cell": {"a": 6.778, "b": 9.612, "c": 11.086, "alpha": 71.92, "beta": 79.43, "gamma": 74.06}, "sites": [["C", "2i", 0.0217, 0.2862, 0.4509], ["C", "2i", 0.0474, 0.6672, 0.4368], ["C", "2i", 0.1004, 0.3012, 0.6512], ["C", "2i", 0.1796, 0.9811, 0.172], ["C", "2i", 0.2243, 0.211, 0.4288], ["C", "2i", 0.229, 0.5911, 0.3811], ["C", "2i", 0.306, 0.2254, 0.6285], ["C", "2i", 0.3229, 0.7161, 0.9651], ["C", "2i", 0.3262, 0.5166, 0.1766], ["C", "2i", 0.325, 0.2169, 0.992], ["C", "2i", 0.3648, 0.1812, 0.5175], ["C", "2i", 0.4036, 0.8294, 0.876], ["C", "2i", 0.4072, 0.3309, 0.9043], ["C", "2i", 0.4163, 0.6354, 0.0763], ["C", "2i", 0.4208, 0.1359, 0.1024], ["H", "2i", 0.0436, 0.0746, 0.1631], ["H", "2i", 0.1517, 0.8899, 0.2552], ["H", "2i", 0.1886, 0.6884, 0.9466], ["H", "2i", 0.1874, 0.1945, 0.9731], ["H", "2i", 0.2154, 0.9413, 0.0865], ["H", "2i", 0.24, 0.4644, 0.1362], ["H", "2i", 0.2725, 0.1751, 0.3423], ["H", "2i", 0.3335, 0.8917, 0.7884], ["H", "2i", 0.329, 0.3954, 0.8202], ["H", "2i", 0.3816, 0.5427, 0.4103], ["H", "2i", 0.4144, 0.2008, 0.6972], ["H", "2i", 0.4466, 0.4305, 0.2284], ["H", "2i", 0.523, 0.1233, 0.4973], ["O", "2i", 0.0512, 0.7133, 0.7444], ["O", "2i", 0.3, 0.6211, 0.6169], ["O", "2i", 0.3519, 0.024, 0.1949], ["N", "2i", 0.0137, 0.3546, 0.7527], ["N", "2i", 0.1176, 0.6811, 0.6432], ["N", "2i", 0.1813, 0.5818, 0.2713]], "relaxed_in": "r²SCAN+rVV10", "starting_structure": "a measured one from the Crystallography Open Database"}, "ground_state": {"method": "r²SCAN+rVV10", "program": "dft", "energy_above_hull_meV_per_atom": 333, "magnetic_order": "none"}, "notes_on_the_results": {"notes": ["Without the coupling, neither edge is a threefold level that lies clear of the other bands, so no split-off energy is given.", "The remaining notes are on the crystal's structure and ground state.", "In our tests on crystals of molecules, so narrow a gap in r²SCAN+rVV10 was typically 25 to 40% narrower than HSE06's, which may itself be too narrow."]}, "run_times": {"this_property": ["r²SCAN single point, 2 runs (68 atoms): 15 s (18 k-points) and 36 s (72 k-points) on 16 vCPUs (Intel Xeon).", "r²SCAN single point with band energies, 2 runs (68 atoms, 18 k-points): 30 s (bands at 54 k-points) and 51 s (bands at 96 k-points) on 16 vCPUs (Intel Xeon).", "r²SCAN+SOC single point with band energies (68 atoms, 18 k-points, with a search for the band edges over many further k-points): 37 s on 16 vCPUs (Intel Xeon).", "Together these used 45 vCPU-minutes."]}}